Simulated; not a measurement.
{"formula": "La5NiRe3O16", "space_group": "P-1", "property": "orbital make-up of the electronic states", "method": {"name": "r²SCAN+U (U = 2.4 eV on Ni), with Löwdin's projections of the states", "program": "our DFT code", "known_error": "In our tests on eleven compounds of Cr to Ni, VASP's U, which acts on other orbitals than our DFT code's, gave the d states 1 to 9 points more of the valence edge, in one made the lowest empty state another band's, and moved the d states' centre up by up to 0.4 eV and the anion's p down by up to 0.6 in the five where those were compared, while another choice of orbitals often changes a share by 10 to 60% of itself."}, "notes": ["Our DFT code projects the states on free atoms' orbitals, made orthogonal by Löwdin's method, and our own script averages over energy, so counts and shares are approximate.", "A shell's centre is the mean energy of the middle 80% of its filled states, over all its element's atoms, and its marks are the means around their 10% and 90% points. Its count includes its share of the bonds, so a formally empty shell has one too.", "What a shell has below the lowest energy that is counted, as in the 2s bands of N, O and F, is left out, so its count can be short.", "Energies are from the valence-band top, and states are counted down to −12 eV. A shell may have gaps between its marks, so its centre is a mean and needn't be a level. Weight in a distant band can pull a mark far out, and the centre too.", "The U lowers the filled states of the shell that it acts on and raises the empty ones, so these figures depend on its size.", "The shares of the highest filled and the lowest empty state are means over any states that are degenerate with them. Those within 0.3 eV can differ, since a flatter band nearby can outweigh that state.", "The rest of the states lies in shells that aren't named, such as most elements' outer s, or in no orbital, as between the atoms. Most metals' empty p shells aren't projected on, so their neighbours' counts and shares take in part of that weight.", "The d shell of La is wide enough to take in part of the neighbours' states, so its weight in the filled states can be too high.", "The f shell of La is empty in the free atom, so its count is mixed in from other states, and its weight in the filled states depends much on the projection.", "These states are calculated without spin–orbit coupling, which would split Re 5d.", "The remaining notes are on the crystal's structure and ground state.", "The magnetic orders were compared without spin–orbit coupling, which is strong on Re, and can change which is lowest.", "r²SCAN+U can choose the wrong magnetic order, or give one to a crystal that really has none."], "caution": "The crystal's structure or ground state is in some doubt; see the notes after the results.", "values": {"filled_shells": {"La 5d": {"electrons_per_atom": 1.1, "centre_eV": -5.04, "lower_mark_eV": -7.2, "upper_mark_eV": -2.8}, "La 4f": {"electrons_per_atom": 0.2, "centre_eV": -3.96, "lower_mark_eV": -6.2, "upper_mark_eV": -2.1}, "Ni 3d": {"electrons_per_atom": 8.2, "centre_eV": -4.58, "lower_mark_eV": -7.0, "upper_mark_eV": -2.7}, "Re 5d": {"electrons_per_atom": 4.3, "centre_eV": -5.45, "lower_mark_eV": -7.6, "upper_mark_eV": -0.6}, "O 2p": {"electrons_per_atom": 4.8, "centre_eV": -4.56, "lower_mark_eV": -7.0, "upper_mark_eV": -2.8}}, "shares_within_0.3_eV_of_the_valence_band_top_percent": {"Re 5d": 54, "O 2p": 36, "La 5d": 5, "La 4f": 2, "Ni 3d": 1, "the rest": 2}, "shares_within_0.3_eV_of_the_conduction_band_bottom_percent": {"Re 5d": 60, "O 2p": 29, "La 5d": 6, "La 4f": 2, "the rest": 2}, "shares_of_the_highest_filled_state_percent": {"Re 5d": 53, "O 2p": 38, "La 5d": 3, "La 4f": 3, "Ni 3d": 1, "the rest": 2}, "shares_of_the_lowest_empty_state_percent": {"Re 5d": 59, "O 2p": 30, "La 5d": 6, "La 4f": 2, "the rest": 3}}, "structure": {"cell": {"a": 5.635, "b": 5.637, "c": 10.166, "alpha": 93.51, "beta": 93.25, "gamma": 90.83}, "sites": [["La", "1a", 0, 0, 0], ["La", "2i", 0.033, 0.5051, 0.7032], ["La", "2i", 0.4868, 0.9745, 0.3038], ["Ni", "1h", 0.5, 0.5, 0.5], ["Re", "1b", 0, 0, 0.5], ["Re", "2i", 0.444, 0.4436, 0.1048], ["O", "2i", 0.0696, 0.0725, 0.6851], ["O", "2i", 0.1846, 0.286, 0.4663], ["O", "2i", 0.2251, 0.2208, 0.1752], ["O", "2i", 0.2285, 0.6953, 0.134], ["O", "2i", 0.3012, 0.8073, 0.4987], ["O", "2i", 0.2973, 0.7641, 0.8654], ["O", "2i", 0.3104, 0.3046, 0.9348], ["O", "2i", 0.4571, 0.4559, 0.6986]], "relaxed_in": "r²SCAN+U (U = 2.4 eV on Ni)", "starting_structure": "a measured one from the Crystallography Open Database"}, "ground_state": {"method": "r²SCAN+U", "program": "our DFT code", "energy_above_hull_meV_per_atom": 16, "magnetic_order": "ferrimagnetic"}, "notes_on_the_results": {"notes": ["The remaining notes are on the crystal's structure and ground state.", "The electrons with a U may settle in several states, and this is the lowest that a search found in this cell.", "The crystal has moments on Re, which has no U, and in our tests on such compounds the gap in r²SCAN+U was typically a third of HSE06's."]}, "run_times": {"this_property": ["Our DFT code, r²SCAN+U single point with density of states (25 atoms, 75 k-points, 600-point k-mesh for the density of states, spin-polarised): 4.3 min on 16 vCPUs (AMD EPYC)."]}}